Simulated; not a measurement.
{"formula": "In4GeS3", "space_group": "I4/mmm", "property": "Seebeck coefficient against doping and temperature", "of": {"carriers": "electrons"}, "method": {"name": "Boltzmann equation at a constant relaxation time, on r²SCAN's bands with spin–orbit coupling", "program": "Our DFT code and BoltzTraP2 26.3.1", "known_error": "In our tests on six undoped semimetals at 300 K, it had the wrong sign in four, and missed the measured coefficients by 9 to 177 μV/K. In later tests with our DFT code on ScAs and WSi₂, whose bands overlap by over 1 eV, it had the right signs, and missed their small coefficients by up to 7 μV/K. Our only test on a doped crystal whose bands overlap by over 0.1 eV in r²SCAN was Cu₃SbSe₄, which is really a semiconductor, and there it missed measured coefficients by up to 340 μV/K."}, "notes": ["Each mass is that of one parabolic band with as many electrons and the same conductivity or Seebeck coefficient. Those are of the electrons alone, and count the undoped crystal's own among them.", "The values without an axis are for grains of all orientations side by side.", "While one sign of carrier conducts, the coefficient depends on how the relaxation time changes with energy, and not on its length. The second set of values has scattering in proportion to the density of states, which in doped crystals missed measurements by more, nearly always falling short, and sometimes had the wrong sign. Among undoped semimetals it had the measured sign in CoSi, NbP, NbAs, TaAs and ScAs, but on r²SCAN's bands not in Fe₂VAl.", "Doping only moves the Fermi level in the static crystal's bands, which is crude at 10²¹ per cm³. Phonon drag and polarons are left out, and whether the crystal can be so doped or so heated isn't calculated."], "caution": "Some of these results are doubtful; see the notes after them.", "values": {"net_doping_per_cm3": [1e+18, 1e+19, 1e+20, 1e+21], "seebeck_coefficient_microvolt_per_K": {"300 K": [-3, -3, -2, -1], "600 K": [-5, -5, -5, -3], "900 K": [-8, -8, -7, -5]}, "seebeck_coefficient_with_scattering_by_density_of_states_microvolt_per_K": {"300 K": [9, 9, 9, 8], "600 K": [14, 14, 14, 14], "900 K": [17, 17, 17, 18]}, "seebeck_coefficient_by_axis_microvolt_per_K": {"a": {"300 K": [-1, -1, -1, 0], "600 K": [-2, -2, -2, 0], "900 K": [-4, -4, -3, 0]}, "c": {"300 K": [-7, -7, -7, -7], "600 K": [-15, -15, -15, -14], "900 K": [-22, -22, -22, -21]}}, "conductivity_over_relaxation_time_1e18_per_ohm_m_s": {"300 K": [500, 500, 500, 510], "600 K": [500, 500, 500, 510], "900 K": [490, 490, 490, 510]}, "conductivity_over_relaxation_time_by_axis_1e18_per_ohm_m_s": {"a": {"300 K": [590, 590, 590, 590], "600 K": [580, 580, 580, 580], "900 K": [570, 570, 580, 580]}, "c": {"300 K": [330, 330, 340, 360], "600 K": [330, 330, 330, 360], "900 K": [330, 330, 330, 360]}}, "undoped_seebeck_coefficient_microvolt_per_K": {"300 K": -3, "600 K": -5, "900 K": -8}, "undoped_seebeck_coefficient_with_scattering_by_density_of_states_microvolt_per_K": {"300 K": 9, "600 K": 14, "900 K": 17}, "undoped_seebeck_coefficient_by_axis_microvolt_per_K": {"a": {"300 K": -1, "600 K": -2, "900 K": -4}, "c": {"300 K": -7, "600 K": -15, "900 K": -22}}, "undoped_conductivity_over_relaxation_time_1e18_per_ohm_m_s": {"300 K": 500, "600 K": 500, "900 K": 490}, "undoped_conductivity_over_relaxation_time_by_axis_1e18_per_ohm_m_s": {"a": {"300 K": 590, "600 K": 580, "900 K": 570}, "c": {"300 K": 330, "600 K": 330, "900 K": 330}}, "undoped_carriers_of_each_sign_per_cm3": {"300 K": 4.2e+21, "600 K": 4.3e+21, "900 K": 4.3e+21}, "fermi_level_above_the_conduction_band_bottom_eV": {"300 K": [1.6, 1.6, 1.6, 1.68], "600 K": [1.59, 1.59, 1.6, 1.68], "900 K": [1.58, 1.58, 1.59, 1.67]}, "conductivity_mass_in_electron_masses": {"300 K": [0.43, 0.43, 0.43, 0.44], "600 K": [0.43, 0.43, 0.43, 0.45], "900 K": [0.43, 0.43, 0.43, 0.45]}, "seebeck_mass_in_electron_masses": {"300 K": [0.61, 0.61, 0.61, 0.62], "600 K": [0.62, 0.62, 0.62, 0.64], "900 K": [0.63, 0.63, 0.63, 0.64]}, "highest_power_factor_over_relaxation_time_1e10_W_per_m_K2_s": {"300 K": 0.33, "600 K": 1.3, "900 K": 2.9}, "doping_at_that_power_factor_per_cm3": {"300 K": 1e+17, "600 K": 1e+17, "900 K": 1e+17}, "seebeck_coefficient_at_that_power_factor_microvolt_per_K": {"300 K": -3, "600 K": -5, "900 K": -8}, "overlap_of_these_bands_eV": 3.24}, "structure": {"cell": {"a": 5.624, "c": 11.201}, "sites": [["In", "4c", 0, 0.5, 0], ["In", "4e", 0, 0, 0.2476], ["Ge", "2a", 0, 0, 0], ["S", "2b", 0, 0, 0.5], ["S", "4d", 0, 0.5, 0.25]], "relaxed_in": "r²SCAN", "starting_structure": "a calculated one from the Alexandria database"}, "ground_state": {"method": "r²SCAN", "program": "our DFT code", "energy_above_hull_meV_per_atom": 102, "magnetic_order": "none"}, "repeats": [{"of": "Boltzmann transport at a constant relaxation time", "report": ["It rests on VASP's bands in r²SCAN, with spin–orbit coupling. Only the bands were repeated. Any amount by which they were moved apart is set by the first code's gaps, and is unchecked. The interpolation, the sums and what is assumed of the scattering are the same for both codes.", "The bands then have an overlap of 3.25 eV.", "At the same dopings, the Seebeck coefficients in μV/K are −3, −3, −2 and −1 at 300 K; −5, −5, −5 and −3 at 600 K; −8, −8, −7 and −5 at 900 K.", "Undoped, the coefficient is −3 at 300 K; −5 at 600 K; −8 at 900 K.", "The doped conductivities over the relaxation time, in 10¹⁸/(Ω m s), are 500, 500, 500 and 510 at 300 K; 500, 500, 500 and 510 at 600 K; 490, 490, 490 and 510 at 900 K."], "run_times": {"this_calculation": ["BoltzTraP2, band interpolation and Boltzmann transport (8 atoms, 24 bands, 694 irreducible k-points): 28 s on 4 vCPUs (AMD EPYC).", "BoltzTraP2, band interpolation and search for valleys (8 atoms, 24 bands, 694 irreducible k-points): 18 s on 4 vCPUs (AMD EPYC)."]}}], "notes_on_the_results": {"notes": ["The undoped crystal's own electrons and holes change the coefficient by 10 μV/K or more up to 10²¹ per cm³ at 300 K, up to 10²¹ at 600 K and up to 10²¹ at 900 K, and the second set's often at heavier doping and lower temperature too. Those values hang on the overlap, and on giving electrons and holes the same relaxation time. r²SCAN can close a real gap. HSE06 gives these bands no gap.", "The bands have an overlap of 3.24 eV, against an overlap of 3.31 eV without spin–orbit coupling. A narrow gap or an overlap can change much with the method, and these results with it.", "Within 0.3 eV of their bottom, the conduction bands have minima at a point near k = (0.1, 0, 0.71) (8 valleys). Here k is in the reciprocal axes of the conventional cell. Valleys with a barrier of under 15 meV between them count as one.", "BoltzTraP2 interpolated the bands from 694 k-points that symmetry leaves distinct, and misses further points in and around the overlap by about 7 meV.", "If the real crystal has a gap, even HSE06 may leave it too narrow or closed, since the structure was relaxed without one, which can move the bonds that set it.", "The undoped values hang on the overlap, and the coefficient above all on the assumption that electrons and holes have the same relaxation time. At 300, 600 and 900 K the two sets disagree even in its sign, so the bands alone don't settle it.", "The highest power factor is sought among the dopings of 10¹⁷ to 10²¹ per cm³ that give the coefficient the carriers' own sign, and leave the Fermi level within 0.5 eV of the overlap. At 300, 600 and 900 K it is still rising at one of those limits. At 300, 600 and 900 K its coefficient is under 100 μV/K in size, so the carriers' own conduction of heat would leave a poor thermoelectric."]}, "run_times": {"this_property": ["Our DFT code, r²SCAN+SOC single point with band energies, 4 runs (8 atoms, 288 k-points): from 11 s (bands at 30 k-points) to 33 s (bands at 257 k-points) on 16 vCPUs (AMD EPYC), summing to 1.7 min.", "BoltzTraP2, band interpolation and Boltzmann transport (8 atoms, 12 bands, 694 irreducible k-points): 20 s on 4 vCPUs (Intel Xeon).", "BoltzTraP2, band interpolation and search for valleys (8 atoms, 12 bands, 694 irreducible k-points): 14 s on 4 vCPUs (Intel Xeon).", "Together these used 29 vCPU-minutes."]}}